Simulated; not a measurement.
{"formula": "KLi2NpI6", "space_group": "R3", "property": "magnetic ground state among collinear orders", "method": {"name": "r²SCAN+rVV10", "program": "dft", "known_error": "On compounds of Ce, Yb and the actinides in our tests, it told rightly whether a magnet has a net moment or is an antiferromagnet in 29 of 41, and gave moments to 30 of 43 that have no magnetic order."}, "notes": ["The moments are spins alone, and a site's is that within a sphere whose radius is about 0.4 of its atom's shortest bond.", "The values with spin–orbit coupling rest on a further run, with no atom moved and the spins started along c. All the others leave it out. A small change in an actinide's spin doesn't show that the coupling matters little.", "A partly filled 5f shell has several states in r²SCAN, and a calculation can end in one that is up to 0.1 eV per atom above the lowest, with another gap and another ranking of the magnetic orders.", "The moments on neptunium are the spins alone, without the orbital moment, which opposes the spin and is usually as large or larger. The real moments on neptunium, and their order, may be quite different, or they may vanish.", "r²SCAN puts the filled 5f levels of neptunium too high and the empty ones too low, so the real gap may be much wider than r²SCAN's, as it was by 1.5 to 2 eV in our tests of three dioxides."], "caution": "Some of these results are doubtful; see the notes after them.", "values": {"magnetic_order": "ferromagnetic", "kind_of_order_is_decided_in_this_method": false, "net_moment_μB_per_formula_unit": 4.0, "magnetisation_T": 0.12, "site_moments_μB": {"Np": 3.85}, "with_spin_orbit": {"sizes_of_spin_moments_μB": {"Np": 3.73}, "net_spin_moment_μB_per_formula_unit": 3.88}, "without_it_on_the_same_k_points": {"sizes_of_spin_moments_μB": {"Np": 3.85}, "net_spin_moment_μB_per_formula_unit": 4.0}, "list_of_orders": [{"order": "parallel spins", "energy_meV_per_magnetic_atom": 0}, {"order": "spins opposed in none of the Np–Np pairs at 7.82 Å and all at 8.43 Å", "energy_meV_per_magnetic_atom": 0.0}, {"order": "spins opposed in 2/3 of the Np–Np pairs at 7.82 Å and 2/3 at 8.43 Å", "energy_meV_per_magnetic_atom": 0.7}, {"order": "spins opposed in 2/3 of the Np–Np pairs at 7.82 Å and 1/3 at 8.43 Å", "energy_meV_per_magnetic_atom": 0.7}]}, "structure": {"cell": {"a": 7.817, "c": 21.354}, "sites": [["K", "3a", 0, 0, 0], ["Li", "3a", 0, 0, 0.1978], ["Li", "3a", 0, 0, 0.703], ["Np", "3a", 0, 0, 0.5153], ["I", "9b", 0.0029, 0.3544, 0.4465], ["I", "9b", 0.0696, 0.7337, 0.2776]], "relaxed_in": "r²SCAN+rVV10", "starting_structure": "a calculated one from the Alexandria database"}, "ground_state": {"method": "r²SCAN+rVV10", "program": "dft", "energy_above_hull_meV_per_atom": 51}, "notes_on_the_results": {"notes": ["By their coarse meshes of k-points, the list's energies can be several meV off.", "The magnetic order is undecided, since the lowest states are too close to rank with confidence. One of them has opposed spins and no net moment, and the values are for another. The spins lie 7.8 Å or more apart and hardly couple, so they would be paramagnetic at all but the lowest temperatures.", "This is the lowest state found from four collinear starts. The list's distances and energies, per Np, are from rougher runs with fewer k-points, on the structure relaxed from parallel spins. With the full k-points, and relaxed only where that promised a gain, the best other state lies 0.2 meV per Np higher. The gap depends on the order: in r²SCAN+rVV10 and on the same k-points, another state, with opposed spins and no net moment, has a gap that is 0.06 eV wider."]}}